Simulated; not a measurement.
{"formula": "Ca8In2Bi", "space_group": "C2/m", "property": "magnetic moments under pressure", "method": {"name": "r²SCAN, from cells of slightly less and more volume with the shape and atoms relaxed, at 0 K", "program": "dft", "known_error": "In our tests of r²SCAN on three strongly magnetic metals, the net moment's fall with pressure was within 12% of the measured one in two of them, but three times too small in YFe₂, and in 29 crystals whose d ln m/d ln V was 1 or more, another meta-GGA found no magnetic order in half, and typically differed by a factor of two in the rest."}, "notes": ["The values leave out spin–orbit coupling."], "caution": "The crystal's structure or ground state is in some doubt; see the notes after the results.", "values": {"log_moment_slope_with_log_volume": null, "hydrostatic_bulk_modulus_GPa": null}, "structure": {"cell": {"a": 19.284, "b": 5.402, "c": 7.65, "beta": 110.23}, "sites": [["Ca", "4i", 0.0974, 0, 0.449], ["Ca", "4i", 0.166, 0, 0.9515], ["Ca", "4i", 0.2953, 0, 0.6979], ["Ca", "4i", 0.4749, 0, 0.2284], ["In", "4i", 0.3198, 0, 0.3044], ["Bi", "2a", 0, 0, 0]], "relaxed_in": "r²SCAN", "starting_structure": "a calculated one from the Alexandria database"}, "ground_state": {"method": "r²SCAN", "program": "dft", "energy_above_hull_meV_per_atom": 59, "magnetic_order": "ferromagnetic", "kind_of_order_is_decided_in_this_method": false}, "notes_on_the_results": {"notes": ["Under pressure the cell shears or folds, by up to 5.4%, so no slope is given.", "The remaining notes are on the crystal's structure and ground state.", "The magnetic order is undecided, since the lowest states are too close to rank with confidence. DFT often gives a metal weak moments that the real one lacks, so this one's may not be real."]}, "run_times": {"this_property": ["r²SCAN relaxation in a fixed cell, 5 runs (11 atoms, 243 k-points, spin-polarised): from 4.6 min (4 steps) to 18 min (6 steps) on 16 vCPUs, summing to 44 min."]}}